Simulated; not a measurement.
{"formula": "Sr2SiO4", "space_group": "P2_1/c", "property": "elastic stiffness", "method": {"name": "r²SCAN, from the stresses under strains of about 1% with the atoms relaxed, at 0 K", "program": "dft", "known_error": "In our tests of r²SCAN on semiconductors and insulators without moments, the bulk modulus was typically 6% from the measured one (167 crystals), and the shear modulus 4%, mostly too high (57)."}, "notes": ["The constants are the independent ones, in Voigt's notation, with x along a and y in the plane of a and b.", "The first three moduli are a polycrystal's, as Hill's means of Reuss's and Voigt's bounds, and they give the sound speeds and the Debye temperature. The hydrostatic bulk modulus is a single crystal's, in the limit of zero pressure. The minimum conductivity is Cahill's estimate of what vibrations alone would carry in the same solid fully disordered, at high temperature, and isn't the crystal's.", "An elastically stable crystal can still have unstable vibrations.", "The remaining notes are on the crystal's structure and ground state.", "The gap in r²SCAN is typically 20 to 30% too narrow, by our tests."], "values": {"bulk_modulus_GPa": 91.8, "shear_modulus_GPa": 49.8, "young_modulus_GPa": 126, "poisson_ratio": 0.27, "elastically_stable": true, "elastic_constants_GPa": {"C11": 147, "C12": 51.7, "C13": 57.7, "C22": 198, "C23": 54.8, "C33": 159, "C44": 49.3, "C55": 36.7, "C66": 55.7, "C15": -9.7, "C25": -3.2, "C35": 1.3, "C46": -4.7}, "density_g_per_cm3": 4.54, "hydrostatic_bulk_modulus_GPa": 91.0, "bulk_modulus_bounds_GPa": [91.0, 92.6], "shear_modulus_bounds_GPa": [48.5, 51.0], "universal_anisotropy_index": 0.28, "bulk_over_shear_modulus": 1.84, "young_moduli_along_x_y_z_GPa": [118, 171, 129], "linear_compressibilities_along_x_y_z_per_TPa": [4.42, 2.9, 3.67], "longitudinal_sound_speed_km_per_s": 5.9, "transverse_sound_speed_km_per_s": 3.31, "mean_sound_speed_km_per_s": 3.69, "debye_temperature_K": 456, "minimum_lattice_thermal_conductivity_W_per_m_K": 1.2}, "measured": ["Measured on Sr2SiO4 (phase not stated): density 4.506 g/cm³.", "Measured on Sr2SiO4 (orthorhombic, Pnma): density 4.5 g/cm³ (298 K)."], "structure": {"cell": {"a": 5.673, "b": 7.089, "c": 11.01, "beta": 117.85}, "sites": [["Sr", "4e", 0.0296, 0.0003, 0.3026], ["Sr", "4e", 0.3135, 0.1579, 0.0767], ["Si", "4e", 0.3395, 0.7212, 0.0813], ["O", "4e", 0.155, 0.6774, 0.6412], ["O", "4e", 0.2429, 0.6816, 0.4292], ["O", "4e", 0.2909, 0.0042, 0.5698], ["O", "4e", 0.3459, 0.2308, 0.8221]], "relaxed_in": "r²SCAN", "starting_structure": "a calculated one from the Materials Project"}, "ground_state": {"method": "r²SCAN", "program": "dft", "energy_above_hull_meV_per_atom": 0, "magnetic_order": "none"}, "run_times": {"this_property": ["r²SCAN relaxation in a fixed cell for the elastic constants, 9 runs (28 atoms, 48 k-points): from 8 s (1 step) to 88 s (5 steps) on 16 vCPUs, summing to 6.5 min."]}}